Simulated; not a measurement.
{"formula": "Li4Pu3ZrS8", "space_group": "R-3m", "property": "band gap", "method": {"name": "HSE06, without phonons or spin–orbit coupling", "program": "dft"}, "notes": ["HSE06 exaggerates a metal's splitting of the spins, and can make a half-metal of one that really has no such gap, or no moments.", "The calculation keeps the crystal's symmetry, so it could miss a gap that needs orbitals or charges to order, or atoms to pair.", "The remaining notes are on the crystal's structure and ground state.", "A partly filled 5f shell has several states in r²SCAN, and a calculation can end in one that is up to 0.1 eV per atom above the lowest, with another gap and another ranking of the magnetic orders. In our tests, r²SCAN's volumes for metals with moments on plutonium ran from 6% too small to 10% too large.", "The ground state's moments on plutonium are the spins alone, without the orbital moments that spin–orbit coupling brings. The real moments on plutonium, and their order, may be quite different, and in many such metals they vanish.", "DFT can miss strong correlation in the 5f bands of plutonium, so the real states at the Fermi level may be quite different.", "r²SCAN can give a metal moments that are too large, or that the real one lacks, and can choose the wrong order."], "caution": "Some of these results are doubtful; see the notes after them.", "structure": {"cell": {"a": 7.872, "c": 18.436}, "sites": [["Li", "3a", 0, 0, 0], ["Li", "9e", 0.5, 0, 0], ["Pu", "9d", 0.5, 0, 0.5], ["Zr", "3b", 0, 0, 0.5], ["S", "6c", 0, 0, 0.253], ["S", "18h", 0.1566, 0.8434, 0.5825]], "relaxed_in": "r²SCAN", "starting_structure": "a calculated one from the Alexandria database"}, "values": {"band_gap_eV": 0.0, "gap_of_one_spin_eV": 3.26}, "ground_state": {"method": "r²SCAN", "program": "dft", "energy_above_hull_meV_per_atom": 45, "band_gap_eV": 0.0, "band_gap_with_spin_orbit_eV": 0.0, "magnetic_order": "ferromagnetic", "kind_of_order_is_decided_in_this_method": false}, "notes_on_the_results": {"notes": ["It is a half-metal in HSE06: the minority spin has a gap of 3.26 eV, with the Fermi level about 2.9 eV above the gap's lower edge.", "HSE06's state is the lower of two that were found with the d or f orbitals filled differently, by 2 meV per atom.", "In r²SCAN it is a half-metal too.", "The remaining notes are on the crystal's structure and ground state.", "The magnetic order is undecided, since the runs disagree on how the lowest states rank.", "The magnetic order is in doubt, since the runs that ranked the orders may have filled the orbitals differently.", "Spin–orbit coupling takes the ground state's density of states at the Fermi level from 0.48 to 0.30 per eV per atom."], "on_the_method": {"known_error": "In our tests HSE06 and r²SCAN disagreed on which magnets are half-metals, as on Co₂MnSi and Co₂FeSi, and we have no test of one spin's gap against measurement."}}, "run_times": {"this_property": ["HSE06 single point with band energies (16 atoms, 4×4×4 k-mesh, bands at 11 k-points, spin-polarised): 20 min on 16 vCPUs (Intel Xeon).", "HSE06 single point with band energies (16 atoms, 4×4×4 k-mesh, bands at 11 k-points, spin-polarised): 13 min on 32 vCPUs (Intel Xeon).", "PBEsol+U single point, 4 runs (16 atoms, 2×2×2 k-mesh, spin-polarised): 12 to 77 s each on 4 vCPUs (Intel Xeon), summing to 2.4 min.", "PBEsol+U search for the lowest filling of the orbitals (16 atoms, 2×2×2 k-mesh, spin-polarised, light settings): 98 s on 4 vCPUs (Intel Xeon).", "Together these used 13 vCPU-hours."]}}